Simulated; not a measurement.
{"formula": "RbTl2GeS3", "space_group": "C2/m", "property": "refractive index and optical absorption", "method": {"name": "r²SCAN+rVV10 by independent particles, moved to HSE06's gap, without excitons, local fields, phonons or spin–orbit coupling", "program": "dft", "known_error": "In our tests on 54 crystals with direct gaps over 1.2 eV, it missed the refractive index measured below the gap by 3% on average, while Abbe numbers were about a quarter too high, and absorption near the edge was often only half the measured."}, "notes": ["If p, d or f levels of Tl form a band edge, spin–orbit coupling mixes them, which can brighten a weak or forbidden transition, though not one that parity forbids, and can shrink the spread between polarisations.", "The onsets share the error of HSE06's gap. In our tests on 56 compounds of Tl, Pb or Bi, HSE06 without spin–orbit coupling missed the measured gap by 0.5 eV on average, and was usually too wide.", "Coordinates of k are in the reciprocal axes of the conventional cell.", "The remaining notes are on the crystal's structure and ground state.", "The gap in r²SCAN+rVV10 is typically 20 to 30% too narrow, by our tests.", "With spin–orbit coupling a gap in r²SCAN+rVV10 is usually too narrow, so it needn't be nearer the real one than the gap without."], "caution": "Some of these results are doubtful; see the notes after them.", "values": {"refractive_index_at_long_wavelengths": 2.46, "electronic_permittivity": 6.04, "refractive_index_at_589_nm": 2.68, "refractive_index_at_589_nm_by_polarisation": {"along b": 2.64, "at 5° from c": 2.67, "nearly perpendicular to the bc plane": 2.73}, "birefringence_at_long_wavelengths": 0.052, "birefringence_at_589_nm": 0.093, "abbe_number": null, "onset_of_direct_absorption_at_1_per_μm_eV": 2.52, "onset_above_band_gap_eV": 0.27, "onset_of_direct_absorption_at_10_per_μm_eV": 3.04, "direct_absorption_at_589_nm_per_μm": 0, "efficiency_of_an_ideal_solar_cell_0.5_μm_thick_by_direct_absorption_percent": 10.6}, "structure": {"cell": {"a": 8.637, "b": 12.452, "c": 8.1, "beta": 112.66}, "sites": [["Rb", "4g", 0, 0.1579, 0], ["Tl", "4f", 0.25, 0.25, 0.5], ["Tl", "4i", 0.2973, 0, 0.8123], ["Ge", "4i", 0.3854, 0, 0.3529], ["S", "4i", 0.1399, 0, 0.3784], ["S", "8j", 0.0841, 0.3553, 0.7929]], "relaxed_in": "r²SCAN+rVV10", "starting_structure": "a calculated one, made by putting other elements into a structure from the Materials Project or the Crystallography Open Database and relaxing it with the learned potential PET-OMat"}, "ground_state": {"method": "r²SCAN+rVV10", "program": "dft", "energy_above_hull_meV_per_atom": 16, "magnetic_order": "none"}, "notes_on_the_results": {"notes": ["Every transition is moved up by 0.43 eV, which makes the least direct gap 2.43 eV, as in HSE06. The band gap in HSE06 is 2.25 eV, and without phonons nothing is absorbed between the two.", "The transition across r²SCAN+rVV10's least direct gap, at the zone-boundary point k = (0, 1, 0), is forbidden or nearly so: its Kane energy 2|p|²/m is under 0.01 eV. The first transition at that point whose mean Kane energy is 1 eV or more lies 1.20 eV higher.", "Some polarisation reaches 1 per μm at 2.50 eV, and at 2.74 eV all of them do, a spread of 0.25 eV. The first polarisation lies at 51° from a and the last along b, 90° apart.", "Up to 9 eV, the mean ε₂, smoothed by 0.1 eV, has a peak of 8.8 at 5.4 eV.", "The mean index rises by 0.2993 from 656 to 486 nm, for an Abbe number of 5.6, which doesn't count, since the crystal absorbs at or near those wavelengths.", "Sunlight (AM1.5G) offers 9.7 mA/cm² above the band gap of 2.25 eV, of which a film 500 nm thick on a mirror, with no reflection at its front, absorbs 6.0 by direct transitions. With only the radiative loss of a perfect absorber with that gap, a film's efficiency would be 10.6%.", "Spin–orbit coupling, which is left out, narrows the least direct gap by 0.23 eV, and may move the onsets by as much."]}, "run_times": {"this_property": ["HSE06 single point with band energies (14 atoms, 3×3×3 k-mesh, bands at 8 k-points): 27 s on 16 vCPUs (AMD EPYC).", "r²SCAN+rVV10 single point with independent-particle optics (14 atoms, 45 k-points, 139 bands, k·p interpolation between the k-points): 2.7 min on 4 vCPUs (Intel Xeon).", "r²SCAN+rVV10 single point with independent-particle optics (14 atoms, 45 k-points, 1 k-point for the optics, 27 empty bands): 65 s on 4 vCPUs (Intel Xeon).", "Together these used 22 vCPU-minutes."]}}